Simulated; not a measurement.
{"formula": "BiGaCrO6", "space_group": "P4_2nm", "property": "relaxed structure and formation energy", "method": {"name": "r²SCAN", "program": "dft", "known_error": "On oxides and halides in our tests, it missed measured formation enthalpies by 0.07 eV per atom and volumes by 1% on average. Its competing phases and elements may have used any of our builds. Put on one zero, their energies agreed within 0.13 meV per atom in nine of ten, but about one magnetic run in fifty ended in another state."}, "notes": ["A learned potential took the relaxation's first steps, and DFT finished it. No distortion of lower symmetry was looked for, except any that an order of spins or orbitals brings, so the crystal may be unstable against one.", "The values with spin–orbit coupling rest on a further run, with no atom moved and the spins started along c. All the others leave it out. In our tests on four compounds of Pb, formation energies lay 0.12 eV per atom below measured enthalpies on average without the coupling, and 0.03 below with it.", "The hull is built from a list of measured and predicted phases of these elements, in the same method. Most of those were relaxed by a learned potential and then loosely by DFT, which in a few left the potential's cell as it was.", "In our tests the cohesive energies of 22 transition metals missed by 0.4 eV per atom on average, and a compound carries its elements' errors in proportion.", "Without spin–orbit coupling, which lowers free atoms of Tl, Pb, Bi and Po, the cohesive energy is too high.", "A label such as O1 counts that element's sites, in the structure's order.", "Our list of phases has no other structure of this formula, so none was compared.", "Its gap is called direct or indirect in the zone of the magnetic cell, which is twice as large as the crystal's primitive cell and folds its bands.", "r²SCAN can choose the wrong magnetic order, or give one to a crystal that really has none."], "caution": "Some of these results are doubtful; see the notes after them.", "structure": {"cell": {"a": 4.605, "c": 9.289}, "sites": [["Bi", "2a", 0, 0, 0], ["Ga", "2a", 0, 0, 0.3336], ["Cr", "2a", 0, 0, 0.668], ["O", "4c", 0.1806, 0.1806, 0.5037], ["O", "4c", 0.1982, 0.1982, 0.8202], ["O", "4c", 0.209, 0.209, 0.1752]], "relaxed_in": "r²SCAN", "before_relaxation": {"source": "a calculated one from the Alexandria database", "space_group": "P4_2nm", "cell": {"a": 4.688, "c": 9.442}, "sites": [["Bi", "2a", 0, 0, 0], ["Ga", "2a", 0, 0, 0.3338], ["Cr", "2a", 0, 0, 0.6679], ["O", "4c", 0.1795, 0.1795, 0.5032], ["O", "4c", 0.1984, 0.1984, 0.8208], ["O", "4c", 0.2074, 0.2074, 0.1758]]}}, "values": {"formation_energy_eV_per_atom": -1.606, "energy_above_hull_meV_per_atom": 157, "cohesive_energy_eV_per_atom": 4.46, "band_gap_eV": 0.64, "gap_is_direct": false, "least_direct_gap_eV": 0.74, "density_g_per_cm3": 7.19, "volume_Å3_per_atom": 10.94, "magnetic_order": "antiferromagnetic", "kind_of_order_is_decided_in_this_method": true, "net_moment_μB_per_formula_unit": 0.0, "formation_energy_with_spin_orbit_eV_per_atom": -1.554, "band_gap_with_spin_orbit_eV": 0.64, "dimensions_of_bonding": 3, "is_polar": true, "nearest_neighbours_Å": {"Cr–O": 1.9, "Ga–O": 1.97, "Bi–O": 2.08}, "neighbours": {"Bi": "6 O (2 at 2.08, 2 at 2.11 and 2 at 2.12 Å) [BiO₆ octahedron, angles 75 to 102°]", "Ga": "6 O (4 at 1.97 and 2 at 2.00 Å) [GaO₆ octahedron, angles 73 to 101°]", "Cr": "6 O (2 at 1.90, 2 at 1.91 and 2 at 1.93 Å) [CrO₆ octahedron, angles 75 to 100°]", "O1": "1 Cr at 1.93 Å, 1 Ga at 1.97 Å and 1 Bi at 2.08 Å", "O2": "1 Cr at 1.91 Å, 1 Ga at 1.97 Å and 1 Bi at 2.11 Å", "O3": "1 Cr at 1.90 Å, 1 Ga at 2.00 Å and 1 Bi at 2.12 Å"}, "shortest_distances_of_other_pairs_Å": {"Bi–Cr": 3.08, "Bi–Ga": 3.1, "Ga–Cr": 3.11}, "lowest_mixture_of_other_formulas": [{"formula": "Bi2Cr4O15", "space_group": "P-1", "share_of_atoms": 0.467, "formation_energy_eV_per_atom": -1.683}, {"formula": "Ga2O3", "space_group": "C2/m", "share_of_atoms": 0.278, "formation_energy_eV_per_atom": -2.087, "structure_is_from": "the Materials Project"}, {"formula": "Bi6Cr2O15", "space_group": "Ccc2", "share_of_atoms": 0.256, "formation_energy_eV_per_atom": -1.559, "structure_is_from": "the Materials Project"}], "energy_above_that_mixture_meV_per_atom": 157}, "notes_on_the_results": {"notes": ["Through its 6 O, Bi shares edges with 1 Ga and 1 Cr, and corners with 4 Ga and 4 Cr. Through its 6 O, Ga shares edges with 1 Bi and 1 Cr, and corners with 4 Bi and 4 Cr. Through its 6 O, Cr shares edges with 1 Bi and 1 Ga, and corners with 4 Bi and 4 Ga.", "The formation energy is relative to rhombohedral Bi, α-Ga, antiferromagnetic bcc Cr and O₂ molecules.", "Spin–orbit coupling changes the gap by at most a third, and on average narrows the direct gaps by under a third of the least one, so the bands are taken not to be inverted by it. Its band edges weren't searched for again with spin–orbit coupling, so its gap with that may be too wide.", "Without a U, the gap in r²SCAN of a compound with moments on an open d shell can be several times too narrow."]}, "run_times": {"relaxation_and_ground_state": ["The learned potential PET-OMat, first guess at the structure, which DFT may not use (18 atoms): 15 s on 4 vCPUs (AMD EPYC).", "r²SCAN single point, 10 runs (18 atoms): from 10 s (100 k-points, light settings) to 35 s (192 k-points, spin-polarised) on 4 vCPUs (AMD EPYC), summing to 4.2 min.", "r²SCAN single point, 13 runs (spin-polarised): from 11 s (36 atoms, 75 k-points, light settings) to 48 s (36 atoms, 100 k-points) on 16 vCPUs (AMD EPYC), summing to 4.1 min.", "r²SCAN relaxation, 6 runs: from 11 s (18 atoms, 192 k-points, 3 steps) to 29 s (36 atoms, 64 k-points, spin-polarised, 4 steps) on 16 vCPUs (AMD EPYC), summing to 1.9 min.", "r²SCAN single point with band energies, 3 runs (36 atoms, spin-polarised): from 24 s (32 k-points, bands at 14 k-points) to 60 s (100 k-points, bands at 35 k-points) on 16 vCPUs (AMD EPYC), summing to 2.2 min.", "r²SCAN+SOC single point with band energies (36 atoms, 32 k-points, bands at 14 k-points): 49 s on 16 vCPUs (AMD EPYC).", "Together these used 2.7 vCPU-hours."]}}